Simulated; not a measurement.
{"fragment": "CH2C(CH2)N", "formula": "C3H4N", "covered_by": "Si*, 15 in the cell, or 13.0 a nm²", "face": "NiSi(111)", "about": "Part of a network of reactions for the thermal atomic layer deposition of NiSi on itself. The slab was cut from the crystal at rev-vdW-DF2's lattice (a = 5.156, b = 3.364, c = 5.600 Å), and is 8.2 Å thick, with its lowest 57% of atoms held and Ni and Si outermost. In rev-vdW-DF2 it had the lowest surface energy, by only 1 to 3%, of 39 endings of 9 low-index faces that aren't polar, each in its smallest cell, at chemical potentials midway between those of the film's equilibria with its two neighbouring solids. In rev-vdW-DF2's tests of this slab with Cl, CO and an adatom, a finer k-mesh than the energies' moved an energy of adsorption by up to 0.01 eV (0.8%), a wider cell (where the site was the same) by 0.009 eV (0.7%), and more held layers by 0.03 eV (2.3%), where the percentages are of those energies' mean size.", "method": "Plane-wave PAW DFT in our DFT code. rev-vdW-DF2 made the structures and vibrations, from starts that learned potentials proposed, and r²SCAN+rVV10, optB88-vdW and RPBE are single points on those structures. optB88-vdW is close kin to rev-vdW-DF2, so their agreement shows little. RPBE has no dispersion, so it binds large fragments too weakly, to the slab and to each other. A star marks what is adsorbed. Energies are electronic, with no zero-point energy unless they say so. PET-MAD ran with D3 dispersion. The slab is Ni42Si48, with its lowest 51 atoms held, in a cell of 1.16 nm² by 27.5 Å, with a dipole correction. Its k-mesh is 2×2 shifted for structures and 3×3 shifted for energies, which are extrapolated from a Gaussian smearing of 0.2 eV. Each energy had a search for lower electronic states. rev-vdW-DF2's also tested for a magnet, and the other methods have spin only where it found one. In a bond or a structure the slab's atoms are marked (s) and the layer's (l), and z is from the slab's highest atom under the layer alone. Atoms count as bonded within 1.22 times the sum of their covalent radii plus 0.1 Å, and hollows of different stacking aren't told apart. Wavenumbers are with the slab held still, so by the reduced mass the stretch of a bond to one of its atoms is too low, by up to about half where that atom is much the lighter. The layer is held still too, so the stretch of a heavy atom's bond to one of its light atoms can be several times too low. The layer serves as the surface. Its atoms stay near their places in the lowest arrangement found in which all touch the slab, and none of the slab's moves by over about 1.8 Å. Each energy is taken against that layer alone. Whatever the equation names is added to the whole layer. Whether such a layer would form, or last at a process's temperature, isn't tested here.", "the_layer_alone_in_rev-vdW-DF2": {"copies_by_their_bonds": {"Si to 2 Si": 6, "Si to 2 Ni and 1 Si": 3, "Si to 1 Ni and 2 Si": 3, "Si to 1 Ni and 1 Si": 3}, "contacts_of_bonding_length_between_copies": {"Si–Si": 21}}, "known_errors": ["Against 9 binding energies of H, O and small molecules on Ru, Rh and Ir, derived from measurements, the mean absolute error was 0.33 eV (29% of the mean size) in rev-vdW-DF2, 0.49 (43%) in r²SCAN+rVV10, 0.33 (29%) in optB88-vdW and 0.29 (25%) in RPBE. In rev-vdW-DF2, all of them were too strong. RPBE's error is mostly that of NH₃ and two alkanes, which it binds too weakly or not at all. In rev-vdW-DF2, 7 differences between them of over 0.2 eV (0.61 on average) were 25% off, and 100% had the right sign. So rev-vdW-DF2 missed our pass mark (0.2 eV and 25%, with differences under 50% off and 85% right in sign). Trends between faces are barely tested. No measured case had a halogen, a precursor or a large ligand, or was on Mo or a compound.", "That check is of clean faces. Among spectators only two values were checked, water's binding among O on Ru and CO's barrier to burning among O on Rh (with 0.44 of a layer, against the measured 0.5), and the mean absolute error was 0.18 eV (20% of the mean size) in rev-vdW-DF2, 0.33 (37%) in r²SCAN+rVV10, 0.18 (21%) in optB88-vdW and 0.27 (30%) in RPBE. These are too few for a pass.", "A lower arrangement may exist. A fragment that is no step's reactant has seldom had such a start.", "Of 161 random states and tops on covered faces, a search twice as long from another seed found one lower by over 0.1 eV for 29 (18%), by 1.12 eV at most, and only a higher one for 25. It found one for 1 of the 2 that had none.", "In 14 random cases with no spin in the narrower cells, VASP's r²SCAN+rVV10 gave the saddles' heights over their two ends within 0.008 eV of this program's on average (1.0% of their mean size), and 0.04 eV at worst."], "search": "The learned potential PET-MAD relaxed 112 starts, and then 64 changes to the lowest. Another learned potential relaxed the lowest again, with more starts. DFT relaxed 4 of the proposed structures.", "reaction": "3 CH4(g) + NH3(g) → CH2C(CH2)N* + 5.5 H2(g)", "its_energy_eV": {"covered": {"rev-vdW-DF2": 2.37, "r²SCAN+rVV10": 2.76, "optB88-vdW": 2.2, "RPBE": 3.71, "range": "1.51 eV, 55% of their mean size (0.56 eV without RPBE)", "signs": "agree"}, "clean": {"rev-vdW-DF2": 2.02, "r²SCAN+rVV10": 2.09, "optB88-vdW": 1.95, "RPBE": 3.44}}, "rise_from_the_clean_face_eV": {"rev-vdW-DF2": 0.35, "r²SCAN+rVV10": 0.66, "optB88-vdW": 0.24, "RPBE": 0.27, "range": "0.42 eV, 111% of their mean size (0.42 eV without RPBE)", "signs": "agree"}, "in_rev-vdW-DF2": {"bonded": "C to 1 Si; N to 2 Si", "bonded_on_the_clean_face": "C to 1 Si (×2); N to 1 Ni and 1 Si", "bonds_to_the_slab_Å": {"C5–Si(l)": [1.93], "N8–Si(l)": [1.75, 1.77]}, "own_bonds_Å": {"C1–H2": 1.09, "C1–H3": 1.09, "C1–C4": 1.34, "C4–C5": 1.5, "C5–H6": 1.1, "C5–H7": 1.11, "C4–N8": 1.42}, "bader_charge_e": -2.15, "bader_charges_e": {"C1": -0.05, "H2": 0.02, "H3": 0.03, "C4": 0.33, "C5": -0.62, "H6": 0.02, "H7": 0.02, "N8": -1.89}, "work_function_eV": {"the_layer_alone": 4.43, "with_it": 4.24}, "structure_Å": "C1 0.00 0.00 4.80; H2 -0.74 -0.03 5.61; H3 0.87 -0.66 4.88; C4 -0.16 0.82 3.75; C5 -1.34 1.72 3.58; H6 -2.00 1.68 4.46; H7 -1.03 2.77 3.44; N8 0.75 0.77 2.65; Si(l) -2.32 1.26 1.99; Si(l) 1.01 -0.69 1.69; Si(l) 1.55 1.98 1.67"}, "doubts": ["Some of these results are doubtful; see the notes after them."], "notes_on_the_results": {"doubts": ["CH2C(CH2)N* on the clean face moves an atom of the slab by 0.97 Å, so it doesn't simply lie on the face as that was cut."]}, "run_times": ["a search for a fragment's layers with the learned potential PET-MAD (111 atoms): 1,681 s on 16 vCPUs (AMD EPYC).", "anneals by molecular dynamics, and relaxations with a learned potential, and not DFT (105 atoms): 44 s on one shared H100.", "relaxations with a learned potential, and not DFT, 2 runs (105 to 113 atoms): 4 to 35 s each on one shared H100.", "rev-vdW-DF2 relaxation of a slab in our DFT code, 8 runs (105 to 113 atoms): 53 to 211 s each on 16 vCPUs (AMD EPYC, Intel Xeon).", "rev-vdW-DF2 single point on a slab in our DFT code, with a search for lower electronic states, 4 runs (105 to 113 atoms): 46 to 740 s each on 16 vCPUs (AMD EPYC, Intel Xeon).", "a search for a fragment's poses with the learned potential PET-MAD (113 atoms): 792 s on 16 vCPUs (Intel Xeon).", "r²SCAN+rVV10 single point on a slab in our DFT code, with a search for lower electronic states, 2 runs (105 to 113 atoms): 234 to 355 s each on 16 vCPUs (Intel Xeon).", "optB88-vdW single point on a slab in our DFT code, with a search for lower electronic states, 2 runs (105 to 113 atoms): 111 to 202 s each on 16 vCPUs (Intel Xeon).", "RPBE single point on a slab in our DFT code, with a search for lower electronic states, 2 runs (105 to 113 atoms): 66 to 181 s each on 16 vCPUs (Intel Xeon).", "rev-vdW-DF2 force constants of an adsorbate by finite differences in our DFT code, 2 runs (113 atoms): 470 to 1,247 s each on 16 vCPUs (AMD EPYC, Intel Xeon)."]}